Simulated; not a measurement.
{"property": "capture of carriers at a defect's level", "host": "α-Al₂O₃", "formula": "Al2O3", "space_group": "R-3c", "defect": "Ca on a site of Al next to Ca on a site of Al", "symbol": "Ca_Al–Ca_Al", "level": "(+2/+1)", "series": ["Capture at the levels of Ca_Al–Ca_Al in α-Al₂O₃", "Capture at the (+2/+1) level of Ca_Al in α-Al₂O₃, alone and with a neighbouring defect"], "method": "Every value is calculated by DFT, and not measured, in our plane-wave PAW DFT code. Each is under its method's name: the screened hybrid HSE06; DD-r²SCAN, which is r²SCAN with a share of 1/ε∞ = 0.322 of unscreened exact exchange; the middle-range hybrid HISS; or plain r²SCAN, whose gap is too narrow. The cell has 190 sites, on r²SCAN's lattice, with one mean-value k-point and smooth cutoffs centred on 510 eV (HSE06 and HISS) and 540 eV (DD-r²SCAN and r²SCAN). Each charge's start came from a search of many sites, shapes and spins in r²SCAN and HSE06, on an earlier build. HSE06 relaxed those starts. To find two states that a downhill path joins, one charge's structure is then given the other charge and relaxed. Each method relaxed both states at those spins, and followed each along the line through the minima, with closed shells kept unpolarised. Lower electronic states were searched for at both minima's structures, and not at the other points. The points take a looser SCF tolerance than the default, which moved a test's energy by under 0.2 meV. Where the carrier leaves its orbital on the defect, the difference of the two curves is extended as a straight line. Levels have Kumagai and Oba's correction (Phys. Rev. B 89, 195205), and count from that method's own band edges. The ions beyond the cell are added, as a second vibration that a point charge displaces, to the relaxation energies, Huang–Rhys factors, light, barriers and cross-sections. Cross-sections follow Alkauskas, Yan and Van de Walle (Phys. Rev. B 90, 075202), on each method's anharmonic curves. All take HSE06's electron–phonon coupling with the bands within 26 meV of the edge, uncorrected for the cell's charge, and a point charge's Sommerfeld factor at HSE06's harmonic mean mass. That analysis is by our own code. There is no spin–orbit coupling, dispersion term, vibrational entropy or narrowing of the gap by vibrations.", "lab_check": {"result": "This kind missed most of the marks that were set before it was compared with measurements. Only its levels passed. The figures are HSE06's, mostly for Si, Ge and GaN, and no gate oxide or silicon nitride was checked.", "levels": "Passed in HSE06 and DD-r²SCAN, and missed in the other two. 55 of 57 were found, and missed by 0.13 eV on average (10% of the gap), and by up to 0.67. DD-r²SCAN's missed by 0.13, HISS's by 0.18 and r²SCAN's by 0.28. Differences within a host missed by 0.14 eV, which is 90% of their mean size, though those over 0.2 eV had the right sign in 93% of pairs. The only three in oxides (Ga₂O₃ and ZnO) were all about 0.4 eV too shallow (34 to 71% of their depth). HSE06's gaps of GaN and AlN are 8% too narrow, and the other hybrids' 5 to 16% too wide. Oxides' gaps may be further off.", "relaxation_energies": "Missed. 20 were too large by 0.17 eV on average (53% of the measured mean), as an offset and not a factor, and the other hybrids' were larger still. In GaN about 0.07 eV of that comes from how the measured ones are defined. Changes within a host were good to 28%, and those over 0.1 eV had the right sign in 96% of pairs. Ten phonon energies were 37% too low, largely as they leave out the ions beyond the cell.", "light": "Missed. All 16 energies were too low, by 0.45 eV on average (17%; DD-r²SCAN's missed by 12% and HISS's by 11%) and by up to 1.3 in ZnO, though changes over 0.2 eV within a host all had the right sign. Ten widths in GaN were within 11% on average, but their order was unreliable.", "cross_sections": "Missed badly. 30 of 44 got a value. The 16 that release under three times their relaxation energy were off by a median factor of 10, and by up to 10⁵. The other 14 were off by a median factor of about 6,000, and by up to 10¹⁰ or more, nearly all too low, as were all 7 at attractive centres.", "barriers": "Missed. The cross-sections' own had a value for only 11, which missed by 0.02 eV on average, or as much as their size. Of the 16 classical barriers on the curves, 8 were under 0.1 eV, and the rest were 0.12 to 2.3 eV. So a high barrier or a small cross-section here doesn't show that the real capture is slow."}, "known_error": "A random sample, of 69 levels of 25 defects, was repeated in HSE06 in a cell about twice as large, at one k-point. In gaps over 2 eV the levels moved by 0.3% of the gap on average, the relaxation energies by 1.5% of their mean and the barriers by 5% of theirs. In narrower gaps those were 1.3%, 7% and 27%, the last mostly in a few cases. Cross-sections typically moved under twofold, but at worst by over 10⁵ (in Ge). By the later, fuller set of those repeats, about one in nine distances between the minima, and one in seven Huang–Rhys factors, moved by 10% or more. Searching 26 crossings in all coordinates changed their barriers by about 20% of their mean, and lowered 5 by over 0.1 eV. In a small cell, VASP's HSE06 repeated 172 sums of the two relaxation energies to 0.3% of their mean in the wider gaps, and to 0.5% in the narrower. In one more it ended in another electronic state, and was 55% higher. A barrier that rests on an extended curve is rough. Searching 61 defects again, with three times the random moves, found a lower state at 7 of their 183 stable charges (4%).", "definitions": "Q is the mass-weighted distance along the straight line from the higher charge's minimum (x = 0) to the lower's (x = 1). A charge's relaxation energy is its energy at the other's structure above its own minimum. Its phonon energy is from the cell's curvature along Q about that minimum, and its Huang–Rhys factor counts the phonons in its relaxation. A barrier on the curves is the least classical energy at which the two states meet, with the carrier at its band's edge. Tunnelling or a crossing off the line can make a real activation energy far lower, and a repulsive centre's field adds to it. Marcus's is (released − λ)²/4λ, for the mean relaxation energy λ, where the two are within twofold. A capture is inverted if it releases more than the final charge's relaxation energy. Light's energies are vertical ones, between the level and that band's edge. They're given where they lie in the gap and both charges keep the carrier on the defect, and don't show that it glows. A width is at half height, for a Gaussian. It takes one vibration along the line for all those in the cell, and so is narrower than they would give wherever soft and stiff ones both take part. A cross-section is for direct capture by many phonons alone, into one final structure, and is the coefficient over √(3kT/m), with the density-of-states mass. It leaves out capture through excited or hydrogen-like states, other vibrations, Auger capture and light, so a real one can be far larger. The carrier is taken to be in its band, though many oxides trap holes by themselves. A host's atom between the sites, with an empty site beside it, has sometimes just swung aside by about 1 Å, with its bonds whole. A small v is a vacancy.", "notes_with_values_in_HSE06_unless_they_name_another_method": ["Some of these results are doubtful; see the notes after them."], "band_gap_eV": {"HSE06": 8.11, "DD-r²SCAN": 10.15, "HISS": 9.45, "r²SCAN": 7.15}, "level_above_valence_band_eV": {"HSE06": 0.31, "DD-r²SCAN": 1.25, "HISS": 0.72, "r²SCAN": -0.29}, "distance_between_the_minima_u½Å": {"HSE06": 1.67, "DD-r²SCAN": 1.75, "HISS": 1.75, "r²SCAN": 1.3}, "longest_move_of_an_atom_Å": {"HSE06": 0.16, "DD-r²SCAN": 0.17, "HISS": 0.17, "r²SCAN": 0.12}, "part_of_each_relaxation_energy_from_ions_beyond_the_cell_eV": 0.39, "states": [{"charge": 2, "net_spin_μB": 2, "structure_in_HSE06": "One Ca lies 0.67 Å from a 6-fold site of Al, with 9 O at 2.04 to 2.86 Å. One Ca lies 0.49 Å from a 6-fold site of Al, with 7 O at 2.09 to 2.83 Å. Those two atoms are 3.02 Å apart. Of the host's other atoms, these have drawn together: O–O from 2.53 to 1.46 Å. Of the host's other atoms, these have drawn apart: Al–O from 1.86 to 2.55 Å.", "relaxation_is_a_rough_one_from_an_extended_curve_in": "HSE06, HISS and r²SCAN", "relaxation_energy_eV": {"HSE06": 1.15, "DD-r²SCAN": 1.47, "HISS": 1.52, "r²SCAN": 0.78}, "phonon_energy_meV": {"HSE06": 54, "DD-r²SCAN": 57, "HISS": 58, "r²SCAN": 37}, "Huang_Rhys_factor": {"HSE06": 18.0, "DD-r²SCAN": 22.0, "HISS": 23.0, "r²SCAN": 14.0}}, {"charge": 1, "net_spin_μB": 1, "structure_in_HSE06": "One Ca lies 0.68 Å from a 6-fold site of Al, with 9 O at 2.04 to 2.84 Å. One Ca lies 0.51 Å from a 6-fold site of Al, with 7 O at 2.07 to 2.86 Å. Those two atoms are 2.98 Å apart. Of the host's other atoms, these have drawn together: O–O from 2.53 to 1.46 Å. Of the host's other atoms, these have drawn apart: Al–O from 1.86 to 2.53 Å.", "relaxation_energy_eV": {"HSE06": 1.72, "DD-r²SCAN": 1.93, "HISS": 1.95, "r²SCAN": 1.1}, "phonon_energy_meV": {"HSE06": 64, "DD-r²SCAN": 66, "HISS": 66, "r²SCAN": 63}, "Huang_Rhys_factor": {"HSE06": 24.0, "DD-r²SCAN": 27.0, "HISS": 27.0, "r²SCAN": 15.0}}], "electron_capture": {"reaction": "Ca_Al–Ca_Al(+2) + e⁻ → Ca_Al–Ca_Al(+1)", "centre": "attractive", "energy_released_eV": {"HSE06": 7.81, "DD-r²SCAN": 8.9, "HISS": 8.73, "r²SCAN": 7.44}, "barrier_rests_on_an_extended_curve_in": "HSE06, DD-r²SCAN, HISS and r²SCAN", "barrier_on_the_curves_eV": {"HSE06": "over 2.5", "DD-r²SCAN": "over 2.5", "HISS": "over 2.5", "r²SCAN": "over 2.5"}, "Marcus's_barrier_eV": {"HSE06": "over 2.5", "DD-r²SCAN": "over 2.5", "HISS": "over 2.5", "r²SCAN": "over 2.5"}, "emitted_light_eV": {"HSE06": 6.09, "DD-r²SCAN": 6.97, "HISS": 6.78, "r²SCAN": 6.34}, "its_width_at_0_K_eV": {"HSE06": 0.86, "DD-r²SCAN": 0.92, "HISS": 0.93, "r²SCAN": 0.7}, "doubts_on_the_cross_section": "In HSE06 the capture releases over three times its relaxation energy, where one vibration gives far too little, and other routes usually take over. An attractive centre often captures much faster through its hydrogen-like states.", "direct_multiphonon_cross_section_at_300_K_cm²": {"HSE06": "under 1e-24", "DD-r²SCAN": "under 1e-24", "HISS": "under 1e-24", "r²SCAN": "under 1e-24"}, "in_HSE06": {"coupling_eV_per_u½Å": 0.014, "coupling_taken_at": "Ca_Al–Ca_Al(+2)", "Sommerfeld_factor_at_300_K": 20.0}}, "hole_capture": {"reaction": "Ca_Al–Ca_Al(+1) + h⁺ → Ca_Al–Ca_Al(+2)", "centre": "repulsive", "energy_released_eV": {"HSE06": 0.31, "DD-r²SCAN": 1.25, "HISS": 0.72, "r²SCAN": -0.29}, "barrier_rests_on_an_extended_curve_in": "r²SCAN", "barrier_on_the_curves_eV": {"DD-r²SCAN": 0.01}, "Marcus's_barrier_eV": {"HSE06": 0.22, "DD-r²SCAN": 0.03, "HISS": 0.15, "r²SCAN": 0.4}, "absorbed_light_that_frees_the_carrier_eV": {"HSE06": 2.03, "DD-r²SCAN": 3.18, "HISS": 2.66, "r²SCAN": 0.81}, "direct_multiphonon_cross_section_at_300_K_cm²": {"HSE06": 1.5e-21, "DD-r²SCAN": 9.1e-19, "HISS": 2.6e-20, "r²SCAN": "under 1e-24"}, "its_range_among_the_hybrids_in_decades": 2.8, "in_HSE06": {"coupling_eV_per_u½Å": 0.011, "coupling_taken_at": "Ca_Al–Ca_Al(+2)", "Sommerfeld_factor_at_300_K": 0.0013, "coefficient_at_300_K_cm³_per_s": 1.2e-14, "cross_section_cm²": {"150 K": 4.8e-23, "450 K": 1.4e-20}, "its_activation_energy_near_300_K_eV": 0.14}}, "agreement_between_methods": {"the_level_lies": {"in the gap's lower half": "HSE06, DD-r²SCAN and HISS", "outside the gap": "r²SCAN"}, "the_lower_barrier_on_the_curves_is": {"the hole's": "HSE06, DD-r²SCAN, HISS and r²SCAN"}, "the_electron's_capture_is": {"inverted": "HSE06, DD-r²SCAN, HISS and r²SCAN"}, "the_hole's_capture_is": {"not inverted": "HSE06, DD-r²SCAN, HISS and r²SCAN"}, "range_of_λ_among_the_hybrids_as_percent_of_its_mean": 18}, "atoms_in_HSE06": {"orbital_that_takes_the_carrier": "By Löwdin's projections at x = 0.5 and one k-point, which can make like atoms differ, it has 42% on O5 (mostly p) and 34% on O10 (mostly p), and 8% on the half of the atoms that is furthest from the defect.", "bonds_and_near_distances_that_change_most_Å_from_+2_to_+1": ["O5–O10 2.13 → 2.37", "Al4–O10 1.973 → 1.810", "Al2–O10 2.104 → 1.975", "Al2–O9 1.826 → 1.912", "O5–Ca2 2.153 → 2.068", "Al3–O11 1.905 → 1.986", "Al1–O5 1.874 → 1.796"], "columns": "atom | place at x = 0, in Å from the defect's middle | move to x = 1, in Å | moments at x = 0 and 1, in μB | Bader charges likewise", "nearest_atoms": ["Ca1 | 0.07 1.28 -0.81 | -0.01 0.00 -0.01 | 0.03 0.03 | 1.55 1.55", "Ca2 | -0.07 -1.28 0.81 | 0.03 0.06 0.00 | 0.03 0.00 | 1.58 1.56", "O1 | 1.11 3.02 -0.98 | 0.00 -0.01 0.00 | 0.00 0.00 | -1.67 -1.67", "O2 | -1.98 1.48 -1.07 | -0.01 -0.01 0.00 | 0.00 0.00 | -1.67 -1.67", "O3 | 1.95 -1.53 1.24 | 0.02 0.00 0.00 | 0.00 0.00 | -1.67 -1.67", "O4 | 0.99 -0.59 -1.06 | 0.02 0.01 -0.01 | 0.45 0.45 | -1.25 -1.25", "O5 | -1.15 -3.09 1.22 | 0.13 0.10 -0.01 | 0.42 0.00 | -1.32 -1.67", "O6 | -0.95 0.73 1.20 | -0.01 0.03 0.01 | 0.00 0.00 | -0.92 -0.92", "O7 | -1.48 -1.37 -1.05 | 0.01 0.00 0.00 | 0.00 0.00 | -1.69 -1.69", "O8 | -0.94 2.19 1.16 | -0.01 0.03 0.00 | 0.00 0.00 | -0.84 -0.85", "O9 | -1.55 -1.22 3.22 | -0.03 -0.01 0.01 | 0.00 0.00 | -1.72 -1.72", "Al1 | 0.05 -4.25 2.07 | -0.02 0.06 -0.04 | 0.01 0.00 | 2.59 2.59", "Al2 | -2.37 -2.73 2.60 | 0.01 -0.08 -0.11 | 0.01 0.00 | 2.58 2.59", "O10 | -3.06 -4.03 1.10 | -0.10 0.00 0.06 | 0.43 0.00 | -1.34 -1.72", "Al3 | -2.30 -5.55 0.28 | -0.05 0.06 0.06 | 0.01 0.00 | 2.59 2.59", "Al4 | -4.77 -4.11 2.07 | 0.03 -0.01 -0.06 | 0.02 0.00 | 2.59 2.59", "O11 | -1.60 -6.77 -1.00 | -0.02 0.01 0.01 | 0.00 0.00 | -1.72 -1.72"]}, "curves_in_HSE06": {"columns": "x | Q in u½Å | the cell's energy in eV above its own minimum, of Ca_Al–Ca_Al(+2) | of Ca_Al–Ca_Al(+1). Brackets mark a point that the curve leaves out, as one charge's electrons are changing their state there or before it, and a dash one that wasn't obtained.", "points": ["-1.53 | -2.56 | 2.612 | –", "-1.14 | -1.90 | 1.410 | –", "-0.76 | -1.27 | 0.610 | –", "-0.39 | -0.65 | 0.153 | (2.127)", "0.00 | 0.00 | 0.000 | 1.324", "0.25 | 0.42 | 0.060 | 0.752", "0.50 | 0.83 | 0.226 | 0.337", "0.75 | 1.25 | 0.456 | 0.085", "1.00 | 1.67 | (0.588) | 0.000", "1.32 | 2.20 | (0.738) | 0.144", "1.65 | 2.76 | (1.185) | 0.607", "1.99 | 3.31 | (1.967) | 1.409", "2.33 | 3.88 | (3.145) | 2.612"]}, "host_crystal": {"primitive_cell_Å": ["-4.7596 0.0000 0.0000", "2.3798 -4.1219 0.0000", "-2.3798 1.3740 4.3321"], "supercell_matrix": [[-2, -3, -1], [0, 2, -1], [3, 0, -1]], "nearest_image_Å": 12.7, "means_over_directions_in_r²SCAN": {"optical_permittivity": 3.1, "static_permittivity": 10.1, "mean_longitudinal_optical_phonon_meV": 108}, "masses_of_one_band_and_valley_in_HSE06": {"electron": {"density_of_states": 0.38, "harmonic_mean": 0.38}, "hole": {"density_of_states": 2.1, "harmonic_mean": 0.9}}}, "notes_on_the_results": {"notes_with_values_in_HSE06_unless_they_name_another_method": ["The search for starts, in HSE06 or r²SCAN, met a state well under its own lowest Ca_Al–Ca_Al(+2), at this charge or another, in which the host had rearranged further or another defect had formed. That state wasn't taken as a start.", "In r²SCAN the search's lowest Ca_Al–Ca_Al(+2) had a net spin of 4 μB, but that method's values here are at HSE06's spin.", "The search for starts, in HSE06 or r²SCAN, met a state well under its own lowest Ca_Al–Ca_Al(+1), at this charge or another, in which the host had rearranged further or another defect had formed. That state wasn't taken as a start.", "In r²SCAN the search's lowest Ca_Al–Ca_Al(+1) had a net spin of 3 μB, but that method's values here are at HSE06's spin.", "In r²SCAN the level lies outside the gap, so one of the two charges would give up its carrier to a band."]}, "run_times": ["HSE06 relaxation and search for lower electronic states in our DFT code, 3 runs (190 atoms): 22 to 31 s each on one H100.", "HSE06 in our DFT code: both charges' relaxations, the points of both curves, and the searches for lower electronic states (190 atoms): 181 s on one H100.", "HSE06 relaxation of the perfect supercell, and band edges in the primitive cell, in our DFT code (190 atoms): 22 s on one H200.", "HSE06 electron–phonon couplings with the band edges in our DFT code (190 atoms): 137 s on one H100.", "DD-r²SCAN in our DFT code: both charges' relaxations, the points of both curves, and the searches for lower electronic states (190 atoms): 299 s on one H100.", "DD-r²SCAN relaxation of the perfect supercell, and band edges in the primitive cell, in our DFT code (190 atoms): 14 s on one H200.", "HISS in our DFT code: both charges' relaxations, the points of both curves, and the searches for lower electronic states (190 atoms): 236 s on one H100.", "HISS relaxation of the perfect supercell, and band edges in the primitive cell, in our DFT code (190 atoms): 28 s on one H200.", "r²SCAN in our DFT code: both charges' relaxations, the points of both curves, and the searches for lower electronic states (190 atoms): 760 s on 32 vCPUs (Intel Xeon 6975P-C).", "r²SCAN relaxation of the perfect supercell, and band edges in the primitive cell, in our DFT code (190 atoms): 12 s on 32 vCPUs (AMD EPYC)."]}